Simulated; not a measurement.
{"formula": "SrScNpO6", "space_group": "P-31c", "property": "spin–orbit splittings at the band edges", "method": {"name": "r²SCAN with spin–orbit coupling", "program": "dft", "known_error": "In our tests on 11 semiconductors with no atom heavier than tellurium, r²SCAN's split-off energies were typically 5% under the measured ones (in Carrier and Wei, arXiv:cond-mat/0403409), while its gaps are usually too narrow, and its spin splittings have had only one test against measurement (Sakano et al., arXiv:1205.3005)."}, "notes": ["The bands, and so the gap, were made self-consistent with spin–orbit coupling, with no atom moved.", "The crystal has an inversion, which with time reversal keeps every level twofold, so no band's spins are split.", "The remaining notes are on the crystal's structure and ground state.", "Where empty 5f levels set the gap, that in r²SCAN can be far narrower than a hybrid functional's, and we haven't tested it against measurement.", "With spin–orbit coupling a gap in r²SCAN is usually too narrow, so it needn't be nearer the real one than the gap without."], "values": {"r²SCAN_gap_without_the_coupling_eV": 1.47, "r²SCAN_gap_with_the_coupling_eV": 1.2, "valence_top_at": "Γ", "conduction_bottom_at": "Γ", "valence_spin_splitting_meV": 0, "valence_spin_splitting_coefficient_α_eV_Å": 0, "conduction_spin_splitting_meV": 0, "conduction_spin_splitting_coefficient_α_eV_Å": 0}, "structure": {"cell": {"a": 5.551, "c": 10.326}, "sites": [["Sr", "2b", 0, 0, 0], ["Sc", "2c", "1/3", "2/3", 0.25], ["Np", "2d", "2/3", "1/3", 0.25], ["O", "12i", 0.0127, 0.3777, 0.6458]], "relaxed_in": "r²SCAN", "starting_structure": "a calculated one from the Alexandria database"}, "ground_state": {"method": "r²SCAN", "program": "dft", "energy_above_hull_meV_per_atom": 73, "magnetic_order": "none"}, "notes_on_the_results": {"notes": ["Without the coupling, neither edge is a threefold level that lies clear of the other bands, so no split-off energy is given."]}, "run_times": {"this_property": ["r²SCAN+SOC single point with band energies (18 atoms, 48 k-points, with a search for the band edges over many further k-points): 4.4 min on 16 vCPUs (Intel Xeon)."]}}